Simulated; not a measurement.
{"formula": "CrPd4", "space_group": "I4/m", "property": "relaxed structure and formation energy", "method": {"name": "r²SCAN", "program": "dft", "known_error": "On magnetic metals in our tests, it missed measured formation enthalpies by 0.08 eV per atom and volumes by 2% on average. Its competing phases and elements may have used any of our builds. Put on one zero, their energies agreed within 0.13 meV per atom in nine of ten, but about one magnetic run in fifty ended in another state."}, "notes": ["A learned potential took the relaxation's first steps, and DFT finished it. No distortion of lower symmetry was looked for, except any that an order of spins or orbitals brings, so the crystal may be unstable against one.", "The hull is built from a list of measured and predicted phases of these elements, in the same method. Most of those were relaxed by a learned potential and then loosely by DFT, which in a few left the potential's cell as it was.", "In our tests the cohesive energies of 22 transition metals missed by 0.4 eV per atom on average, and a compound carries its elements' errors in proportion.", "The states at the Fermi level are averaged over about 0.1 eV.", "r²SCAN puts the magnetic metals Cr, Fe and Co too low in energy beside many of their compounds, so one that has been made can seem unstable, most of all where that element is among its competing phases. In our tests, the formation energies of CoSb, Co₂P, Zr₂Co, HfCo₂, FeGe, FeSi and Cr₃Si lay about 0.1 to 0.2 eV per atom above measured ones, but those of Pt's alloys with Cr or Fe (CrPt₃, FePt, FePt₃ and Fe₃Pt) lay about as far below.", "r²SCAN can give a metal moments that are too large, or that the real one lacks, and can choose the wrong order."], "values": {"formation_energy_eV_per_atom": -0.12, "energy_above_hull_meV_per_atom": 11, "cohesive_energy_eV_per_atom": 4.1, "band_gap_eV": 0.0, "states_at_fermi_level_per_eV_per_atom": 1.0, "unenhanced_sommerfeld_coefficient_mJ_per_K2_per_mol_of_atoms": 2.35, "density_g_per_cm3": 10.75, "volume_Å3_per_atom": 14.76, "magnetic_order": "antiferromagnetic", "kind_of_order_is_decided_in_this_method": true, "net_moment_μB_per_formula_unit": 0.0, "dimensions_of_bonding": 3, "is_polar": false, "nearest_neighbours_Å": {"Cr–Pd": 2.74}, "neighbours": {"Cr": "12 Pd (8 at 2.74 and 4 at 2.77 Å) [cuboctahedron]", "Pd": "3 Cr (2 at 2.74 and 1 at 2.77 Å) and 9 Pd at 2.74 to 2.78 Å [cuboctahedron]"}, "shortest_distances_of_other_pairs_Å": {"Cr–Cr": 3.87}, "lowest_mixture_of_other_formulas": [{"formula": "CrPd3", "space_group": "Pm-3m", "share_of_atoms": 0.64, "formation_energy_eV_per_atom": -0.161, "structure_is_from": "the Materials Project"}, {"formula": "CrPd8", "space_group": "I4/mmm", "share_of_atoms": 0.36, "formation_energy_eV_per_atom": -0.078, "structure_is_from": "OQMD"}], "energy_above_that_mixture_meV_per_atom": 11}, "structure": {"cell": {"a": 6.173, "c": 3.873}, "sites": [["Cr", "2a", 0, 0, 0], ["Pd", "8h", 0.2023, 0.4004, 0]], "relaxed_in": "r²SCAN", "before_relaxation": {"source": "a calculated one, made by putting other elements into a structure from the Materials Project or the Crystallography Open Database and relaxing it with the learned potential PET-OMat", "space_group": "I4/m", "cell": {"a": 6.2, "c": 3.911}, "sites": [["Cr", "2a", 0, 0, 0], ["Pd", "8h", 0.203, 0.3996, 0]]}}, "notes_on_the_results": {"notes": ["The formation energy is relative to antiferromagnetic bcc Cr and fcc Pd (ferromagnetic in r²SCAN, unlike the real metal; the moments lower that metal by about 10 meV per Pd atom).", "Another structure of this formula, one built by analogy with a form of WPd₄, in space group R-3m, lies 59 meV per atom above the crystal."]}, "run_times": {"relaxation_and_ground_state": ["r²SCAN single point, 5 runs (spin-polarised): from 8 s (5 atoms, 160 k-points) to 25 s (5 atoms, 1,215 k-points) on 4 vCPUs (AMD EPYC), summing to 84 s.", "r²SCAN single point, 5 runs (spin-polarised): from 7 s (10 atoms, 576 k-points) to 21 s (20 atoms, 192 k-points, light settings) on 16 vCPUs (AMD EPYC), summing to 75 s.", "r²SCAN relaxation, 2 runs (spin-polarised, 4 steps): 8 s (5 atoms, 500 k-points) and 9 s (10 atoms, 250 k-points) on 16 vCPUs (AMD EPYC).", "r²SCAN single point with band energies (10 atoms, 576 k-points, bands at 218 k-points, spin-polarised): 20 s on 16 vCPUs (AMD EPYC).", "Together these used 35 vCPU-minutes."]}}